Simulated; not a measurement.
{"formula": "Cu3NiO6", "space_group": "Cmmm", "property": "magnetocrystalline anisotropy and orbital moments", "method": {"name": "r²SCAN with spin–orbit coupling, by second variation with a local stand-in for r²SCAN's exchange–correlation kernel in the spins' response", "program": "dft", "known_error": "On 20 ferromagnetic metals in our tests, given their measured structures and orders, it had the measured easy direction for 15 and the anisotropy constant within a factor of two for 10, but another order can reverse its sign."}, "notes": ["The finest k-mesh has 4,096 points, with 65 empty bands and a smearing of 0.1 eV.", "The remaining notes are on the crystal's structure and ground state.", "r²SCAN+U can choose the wrong magnetic order, or give one to a crystal that really has none."], "caution": "The crystal's structure or ground state is in some doubt; see the notes after the results.", "structure": {"cell": {"a": 7.055, "b": 9.473, "c": 2.922}, "sites": [["Cu", "2a", 0, 0, 0], ["Cu", "4f", 0.25, 0.25, 0.5], ["Ni", "2b", 0.5, 0, 0], ["O", "4j", 0, 0.3648, 0.5], ["O", "8p", 0.1876, 0.1286, 0]], "relaxed_in": "r²SCAN+U (U = 2.4 eV on Ni)", "starting_structure": "a calculated one from the Alexandria database"}, "values": {"anisotropy_constant_MJ_per_m3": null}, "ground_state": {"method": "r²SCAN+U", "program": "dft", "energy_above_hull_meV_per_atom": 88, "magnetic_order": "ferrimagnetic"}, "notes_on_the_results": {"notes": ["None of the figures below is given as a value, since it is an oxide or a halide that comes out as a metal, which is often false and then spoils the anisotropy.", "Spin–orbit coupling is added to the collinear state by second variation. In r²SCAN the spin moments within atomic spheres are Cu2 0.82, Ni −1.03, O1 0.35, O2 0.21 μB. This calculation leaves out the U, so its moments and gap differ from the ground state's. The net spin moment gives μ₀M = 0.26 T. The magnetic atoms are taken to be those of Cu2 and Ni.", "The easiest direction comes out as a. Spins along b cost 0.105 meV per magnetic atom more, and along c, the hardest, 0.238. The barrier between the first two is K = 0.52 MJ/m³, to within about 0.01 from the k-points and their smearing.", "Orbital moments within atomic spheres, in second variation, with the spins along a and then along b, and positive where parallel to the atom's spin: Cu2 0.047 and 0.050; Ni 0.029 and 0.078 μB.", "In the calculated order, spins are parallel out to 2.92 Å, and opposed in all of the Cu2–Ni pairs at 3.29 Å and in none of the Cu2–Cu2 pairs at 3.53 Å. An element's sites are numbered as they come in the structure. The real crystal's pattern can be another.", "The remaining notes are on the crystal's structure and ground state.", "The crystal comes out as a metal with its U, which suits insulators: a U favours moments, and an order of charges or orbitals that would open a gap can be missed."]}, "run_times": {"this_property": ["r²SCAN single point with force-theorem magnetic anisotropy, 4 runs (10 atoms, 512 k-points, spin-polarised): from 33 s to 99 s (4,096-point k-mesh for the non-self-consistent bands) on 16 vCPUs (AMD EPYC), summing to 4.3 min.", "pymatgen, Ewald sums of magnetic dipoles: 1 s on 4 vCPUs (AMD EPYC).", "Together these used 70 vCPU-minutes."]}}